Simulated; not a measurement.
{"formula": "ScMgSn", "space_group": "P6_3/mmc", "property": "Bader charges", "method": {"name": "r²SCAN, with Bader's analysis of the density", "program": "our DFT code", "known_error": "In our tests on over 100 crystals, our DFT code's and VASP's mean charges of an element differed by 0.01 e in the median, and by about 0.3 e at most, in perchlorates, where our DFT code's match a calculation with all the electrons."}, "notes": ["A Bader charge is not an oxidation state: in a salt it's usually smaller, and in an alloy it also counts how the atoms share the space.", "Our own script averages the atoms' charges, and gives any maximum of the density on a bond between two like atoms of a non-metal or metalloid to those atoms.", "Electrons between the atoms, as in an electride, count as an atom's unless the density has a maximum there.", "The values leave out spin–orbit coupling."], "caution": "The crystal's structure or ground state is in some doubt; see the notes after the results.", "values": {"mean_charges_e": {"Sc": 1.24, "Mg": 1.48, "Sn": -2.72}, "mean_basin_volumes_Å3": {"Sc": 14.6, "Mg": 6.9, "Sn": 44.4}}, "structure": {"cell": {"a": 4.839, "c": 6.491}, "sites": [["Sc", "2a", 0, 0, 0], ["Mg", "2c", "1/3", "2/3", 0.25], ["Sn", "2d", "1/3", "2/3", 0.75]], "relaxed_in": "r²SCAN", "starting_structure": "a calculated one from the Alexandria database"}, "ground_state": {"method": "r²SCAN", "program": "our DFT code", "energy_above_hull_meV_per_atom": 60, "magnetic_order": "none"}, "notes_on_the_results": {"notes": ["The remaining notes are on the crystal's structure and ground state.", "The crystal lies 60 meV per atom above another structure of this formula, one from our own calculations in space group I4/mmm."]}, "run_times": {"this_property": ["Our DFT code, r²SCAN single point with Bader charges (6 atoms, 800 k-points): 20 s on 4 vCPUs (Intel Xeon)."]}}